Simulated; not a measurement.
{"formula": "EuB6", "space_group": "Pm-3m", "property": "relaxed structure and ground state", "method": {"name": "vdW-DF-cx", "program": "VASP 6.6.1", "in_general": "The crystal is relaxed with density functional theory in VASP, a plane-wave PAW code, using vdW-DF-cx, a nonlocal van der Waals functional, with spin. DFT starts from a learned potential's guess (PET-MAD or PET-OMat) where that lies near the starting structure, and from the starting structure too where the guess goes far. A few collinear magnetic orders are tried wherever a moment survives, and the relaxation keeps the starting symmetry unless such an order lowers it. All this is at 0 K, for perfectly ordered crystals, without zero-point energy, spin–orbit coupling or a Hubbard U. VASP gives the energies, forces and stresses, and our own optimiser moves the atoms and the cell, with the stress corrected for the finite cutoff."}, "notes": ["Eu's 4f electrons are in the valence. Functionals often place such levels poorly, and we haven't tested vdW-DF-cx on them."], "caution": "Some of these results are doubtful; see the notes after them.", "structure": {"cell": {"a": 4.144}, "sites": [["Eu", "1a", 0, 0, 0], ["B", "6f", 0.2002, 0.5, 0.5]], "relaxed_in": "vdW-DF-cx", "starting_structure": "a measured one from the Crystallography Open Database", "before_relaxation": {"space_group": "Pm-3m", "cell": {"a": 4.19}, "sites": [["Eu", "1a", 0, 0, 0], ["B", "6f", 0.2043, 0.5, 0.5]]}}, "values": {"volume_Å3_per_atom": 10.17, "density_g_per_cm3": 5.06, "formation_energy_eV_per_atom": -0.496, "band_gap_eV": 0.0, "magnetic_order": "ferromagnetic", "net_spin_moment_μB_per_formula_unit": 6.82, "largest_atomic_spin_moment_μB": 6.65}, "measured": ["Measured at an unlisted temperature: a = 4.190 Å (Tarascon et al., Solid State Communications, 1981; COD 1008905). The relaxed volume is 3.3% smaller. In the measured cell, the relaxed fractional coordinates put every atom within 0.02 Å of its measured place."], "notes_on_the_results": {"notes": ["Relaxed EuB₆: space group Pm-3m, 7 atoms in the primitive cell, 10.17 Å³ per atom, 5.06 g/cm³", "Neighbours: Eu has 24 B at 3.05 Å. B has 5 B (1 at 1.66 and 4 at 1.76 Å) and 4 Eu at 3.05 Å.", "Formation energy: −0.496 eV per atom, from bcc Eu (space group Im-3m, antiferromagnetic in vdW-DF-cx) and α-rhombohedral B (space group R-3m).", "Magnetism: undecided, since the lowest states are too close to rank with confidence. One has opposed spins and no net moment, and the results here are for another, which is ferromagnetic, with a net moment of 6.82 μB per formula unit (μ₀M = 1.116 T). The moments within atomic spheres, whose radii are about 0.4 of each atom's shortest bond and so grow with it, are Eu 6.65 μB.", "This is the lowest state found from four collinear starts. On the structure relaxed from parallel spins, rougher runs with fewer k-points give the states these energies in meV per Eu, by the share of Eu–Eu pairs that are opposed: parallel, 0; 2/3 at 4.14 Å, +1.1; 1/3 at 4.14 Å, +1.8; all at 4.14 Å, +7.8. With the full k-points, and relaxed only where that promised a gain, the best other state lies 0.4 meV per Eu higher.", "Band gap (vdW-DF-cx): none, so it is a metal. The density of states at the Fermi level, averaged over about 0.1 eV, is 0.34 per eV per atom. Its spin polarisation is 86%, in favour of the majority spin."]}, "run_times": {"this_calculation": ["VASP, vdW-DF-cx single point, 9 runs (spin-polarised): from 24 s (7 atoms, 54 k-points, light settings) to 2.5 min (14 atoms, 432 k-points) on 16 vCPUs, summing to 9.6 min.", "The learned potential PET-OMat, finite-difference Hessian to precondition DFT's relaxation (7 atoms): 10 s on 4 vCPUs (AMD EPYC).", "VASP, vdW-DF-cx relaxation (7 atoms, 7×7×7 k-mesh, spin-polarised, 3 steps): 88 s on 16 vCPUs (AMD EPYC).", "VASP, vdW-DF-cx single point with band energies (7 atoms, 864 k-points, bands at 78 k-points, spin-polarised): 69 s on 16 vCPUs (Intel Xeon).", "Together these used 3.3 vCPU-hours."]}}